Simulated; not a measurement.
{"material": "amorphous Al₀.₉Hf₀.₁O₁.₅₅ on monolayer MoTe₂", "family": "amorphous insulators on monolayer channels", "design": {"channel": "MoTe2", "host": "Al", "guest": "Hf", "share": 0.1, "nitrogen": 0}, "what": "one periodic stack of amorphous Al₀.₉Hf₀.₁O₁.₅₅ and monolayer MoTe₂, with two interfaces", "formula": "Al58Hf6Mo12H8O103Te24", "method": "A stack is periodic, with one perfect trigonal prismatic sheet of 12 formula units between the two faces of a film of the insulator. The film was melted and quenched alone by the learned potential PET-MAD, with every mass set to 25 u, and four hydrogens on each face, which extra anions balance (two H₂O in an oxide). Restraints kept it within 21 Å, the anions apart, and each hydrogen on an anion near its face. That potential, with D3's dispersion, laid the sheet on the film and set the stack's height. Then r²SCAN+rVV10 relaxed its atoms for up to about eight steps at Γ, and r²SCAN at one other k-point lined up the sheet and the film's middle by the potentials at their atoms. The insulator's edges are medians over 6 cells of the glass alone, which PET-MAD quenched and r²SCAN relaxed. They are from PBE0 with 1/ε∞ of exact exchange, in one snapshot of PET-MAD's zero-point and 300 K vibrations. The sheet is cut from the 2H crystal, as r²SCAN+rVV10 relaxes that. Its edges are the free sheet's in HSE06, each moved as spin–orbit coupling moves r²SCAN's. The code is our DFT code, but for the crystal, the spin–orbit shifts and the glass's ε∞, which are VASP's.", "check_against_measurements": {"summary": "This method failed its check, against 20 barriers for holes by photoemission on MoS₂ and WS₂ of one or more layers. A change of insulator was 1.31 eV off (root mean square), where 0.5 was allowed and predicting no change gives 1.28. The values were 1.0 eV off, and the worst, one each of TiO₂ and ZnO, 2.5 eV. Three changes of channel on silica were 0.95 eV off, against 0.57. Six conduction edges by internal photoemission were from 0.4 eV too low to 1.4 eV too high. These figures are from before hydrogen was tethered to the anions in the melt. The channel's gap, which the barrier for electrons subtracts, is unchecked, as are the density, the permittivity and the bonds.", "properties": {}}, "caveats": ["The barriers rest on the dipoles of the film's faces, which the potential and the assumed amount of hydrogen set, and the standard errors leave that out. The potential feels no long-range field, and nothing keeps a film unpolarised. So a stack's barriers are for the film's middle, between faces whose own can differ by 2 eV. An insulator that is grown on a sheet may meet it quite differently, and its screening of the sheet's gap isn't included.", "A stack has a gap if r²SCAN gives it over 0.3 eV at its one k-point. The others are averaged in, and the mean is unsound if they are the majority.", "By our own rule, a cell is partly crystallised if its cations' strongest Bragg peak is over half a perfect crystal's. Glassy ones have 0.15 to 0.4 of it, and some lie between.", "The hybrid's gaps of these glasses can miss those of real films by about 2 eV either way. Silica's is 9.9 eV against a measured 8.9 (Afanas'ev and Stesmans, 2000).", "The quick quench leaves defects in some films, such as molecules of water, or silicon with under four anions."], "this_stack": {"electron_barrier_ev": 1.689, "hole_barrier_ev": 4.045, "r2scan_gap_at_one_k_point_ev": 1.525}, "mean_of_all_stacks": {"electron_barrier_ev": 1.473, "hole_barrier_ev": 4.26, "percent_with_a_gap": 100.0}, "partly_crystallised": false, "strongest_bragg_peak_of_the_cations": 0.132, "closest_pair_across_without_hydrogen": {"atoms": "Te–O", "angstrom": 3.18}, "hydrogens_on_no_anion": 0, "oxygens_with_two_or_more_hydrogens": 1, "quench_ps": 14.1, "structure_from_learned_potential": {"lattice_angstrom": [[12.271, 0.0, 0.0], [-6.135, 10.627, 0.0], [0.0, 0.0, 25.407]], "sites_fractional": [["Mo", 0.1675, 0.6755, 0.0749], ["Te", 0.8347, 0.3428, 0.0044], ["Te", 0.8349, 0.3429, 0.1462], ["Mo", 0.3338, 0.0099, 0.0753], ["Te", 0.0005, 0.6757, 0.0043], ["Te", 0.0014, 0.6762, 0.1453], ["Mo", 0.167, 0.175, 0.0766], ["Te", 0.833, 0.8418, 0.0052], ["Te", 0.8355, 0.8438, 0.1472], ["Mo", 0.3346, 0.5106, 0.077], ["Te", 0.0011, 0.1752, 0.0055], ["Te", 0.0004, 0.1768, 0.146], ["Mo", 0.5016, 0.8424, 0.076], ["Te", 0.169, 0.5092, 0.0046], ["Te", 0.1667, 0.5095, 0.1468], ["Mo", 0.5011, 0.3439, 0.0766], ["Te", 0.1668, 0.009, 0.0048], ["Te", 0.1671, 0.0082, 0.1467], ["Mo", 0.6674, 0.6776, 0.0771], ["Te", 0.3319, 0.342, 0.0072], ["Te", 0.3342, 0.343, 0.1476], ["Mo", 0.8339, 0.0089, 0.0759], ["Te", 0.5009, 0.6754, 0.0054], ["Te", 0.5009, 0.6771, 0.1481], ["Mo", 0.6682, 0.1764, 0.0754], ["Te", 0.3352, 0.8429, 0.0048], ["Te", 0.3343, 0.8433, 0.1457], ["Mo", 0.8349, 0.5095, 0.0755], ["Te", 0.5012, 0.1777, 0.0052], ["Te", 0.501, 0.1763, 0.1456], ["Mo", 0.0005, 0.8425, 0.0754], ["Te", 0.6674, 0.5119, 0.0067], ["Te", 0.6691, 0.51, 0.1471], ["Mo", 0.0018, 0.3437, 0.0753], ["Te", 0.6675, 0.0087, 0.005], ["Te", 0.6678, 0.0097, 0.1468], ["O", 0.0861, 0.7636, 0.3471], ["Al", 0.3334, 0.8331, 0.5244], ["O", 0.0765, 0.1141, 0.3638], ["O", 0.3506, 0.7079, 0.5036], ["O", 0.5307, 0.4125, 0.2751], ["O", 0.3456, 0.5266, 0.2744], ["O", 0.4105, 0.4071, 0.7049], ["Hf", 0.6696, 0.3476, 0.7499], ["Al", 0.8601, 0.4017, 0.3346], ["O", 0.8088, 0.2481, 0.3379], ["O", 0.1329, 0.4717, 0.5518], ["O", 0.8236, 0.109, 0.6416], ["O", 0.5654, 0.4673, 0.5501], ["O", 0.4579, 0.2983, 0.6208], ["Al", 0.8738, 0.1935, 0.5829], ["Hf", 0.9167, 0.0001, 0.3274], ["O", 0.0022, 0.596, 0.8631], ["Al", 0.5796, 0.8755, 0.3536], ["O", 0.77, 0.4334, 0.2868], ["Al", 0.3075, 0.1066, 0.4488], ["Al", 0.629, 0.7987, 0.4482], ["Al", 0.0905, 0.6481, 0.3043], ["O", 0.476, 0.389, 0.8957], ["Al", 0.1474, 0.3287, 0.5542], ["Al", 0.3069, 0.3105, 0.6486], ["Al", 0.5952, 0.7843, 0.7398], ["O", 0.4544, 0.0814, 0.6006], ["O", 0.5617, 0.987, 0.6709], ["O", 0.7257, 0.9249, 0.7181], ["Al", 0.5639, 0.0756, 0.7279], ["O", 0.3803, 0.1756, 0.5132], ["Al", 0.777, 0.1315, 0.3804], ["Al", 0.8762, 0.0629, 0.4761], ["O", 0.458, 0.9818, 0.5052], ["O", 0.9098, 0.8607, 0.3967], ["O", 0.0328, 0.4935, 0.3328], ["O", 0.5169, 0.8427, 0.4265], ["O", 0.0202, 0.5849, 0.6491], ["O", 0.5001, 0.793, 0.2993], ["O", 0.9597, 0.8189, 0.512], ["O", 0.1143, 0.3454, 0.8303], ["O", 0.7723, 0.565, 0.8079], ["O", 0.4677, 0.4655, 0.3639], ["O", 0.179, 0.9468, 0.7559], ["Al", 0.3583, 0.6619, 0.3003], ["O", 0.707, 0.5896, 0.4212], ["Al", 0.4929, 0.1286, 0.5342], ["Al", 0.4657, 0.1014, 0.3516], ["O", 0.0244, 0.2137, 0.5911], ["O", 0.7144, 0.442, 0.8863], ["O", 0.4871, 0.7185, 0.6851], ["O", 0.34, 0.8033, 0.5973], ["Al", 0.9971, 0.9185, 0.4581], ["Hf", 0.146, 0.0712, 0.7286], ["O", 0.9479, 0.1197, 0.2712], ["O", 0.0265, 0.0734, 0.4712], ["O", 0.0022, 0.6798, 0.7607], ["O", 0.4245, 0.5973, 0.5781], ["Al", 0.2971, 0.906, 0.7483], ["Hf", 0.6477, 0.4622, 0.3424], ["O", 0.0461, 0.4709, 0.7475], ["O", 0.4259, 0.0825, 0.4219], ["O", 0.2346, 0.6901, 0.2711], ["O", 0.3524, 0.5468, 0.4498], ["Al", 0.4051, 0.4388, 0.2986], ["O", 0.6496, 0.246, 0.5228], ["Al", 0.3578, 0.4173, 0.4179], ["O", 0.6563, 0.4714, 0.7018], ["Al", 0.2408, 0.4853, 0.81], ["O", 0.5243, 0.1988, 0.7099], ["O", 0.2755, 0.2226, 0.4178], ["Al", 0.8895, 0.4181, 0.6387], ["Al", 0.8209, 0.4277, 0.5381], ["Al", 0.0876, 0.7294, 0.826], ["O", 0.5329, 0.3744, 0.7944], ["O", 0.3055, 0.7611, 0.7342], ["O", 0.9903, 0.0457, 0.687], ["O", 0.8601, 0.3272, 0.5808], ["O", 0.2692, 0.1541, 0.6697], ["O", 0.7169, 0.1978, 0.7406], ["Al", 0.9485, 0.75, 0.306], ["O", 0.5976, 0.6204, 0.8646], ["O", 0.9986, 0.0461, 0.7879], ["O", 0.8395, 0.4255, 0.7058], ["O", 0.6732, 0.1097, 0.4349], ["Al", 0.4201, 0.9391, 0.6346], ["O", 0.1604, 0.9546, 0.4389], ["Hf", 0.6264, 0.4596, 0.6205], ["O", 0.2199, 0.567, 0.6519], ["O", 0.3409, 0.9767, 0.6825], ["O", 0.1286, 0.5343, 0.438], ["O", 0.3027, 0.2721, 0.2965], ["Al", 0.3787, 0.792, 0.8025], ["Al", 0.7512, 0.2121, 0.4867], ["O", 0.9816, 0.5706, 0.5449], ["Al", 0.8522, 0.4931, 0.8448], ["Al", 0.7625, 0.7303, 0.3825], ["O", 0.7612, 0.5092, 0.4976], ["O", 0.7882, 0.6557, 0.3282], ["Al", 0.3279, 0.651, 0.7013], ["O", 0.1866, 0.361, 0.3873], ["O", 0.4528, 0.4094, 0.471], ["O", 0.6087, 0.6094, 0.6456], ["O", 0.8012, 0.458, 0.3848], ["O", 0.2487, 0.8165, 0.819], ["Al", 0.5413, 0.6993, 0.6193], ["Al", 0.4253, 0.6165, 0.5115], ["O", 0.8164, 0.1305, 0.5211], ["O", 0.1661, 0.3075, 0.6741], ["Al", 0.8882, 0.3163, 0.748], ["Al", 0.1416, 0.8063, 0.413], ["Al", 0.4378, 0.2433, 0.2922], ["Al", 0.0663, 0.2139, 0.7927], ["Al", 0.0499, 0.4275, 0.4882], ["O", 0.5837, 0.6667, 0.49], ["Al", 0.5633, 0.5432, 0.7094], ["O", 0.8472, 0.8058, 0.7458], ["O", 0.5453, 0.276, 0.3508], ["O", 0.9778, 0.3437, 0.6647], ["O", 0.0996, 0.3089, 0.4864], ["Al", 0.6912, 0.966, 0.6538], ["Al", 0.4981, 0.9836, 0.4324], ["Al", 0.3016, 0.669, 0.4342], ["O", 0.5302, 0.7981, 0.7985], ["O", 0.521, 0.9939, 0.3596], ["O", 0.7463, 0.9911, 0.3476], ["Al", 0.9944, 0.5661, 0.7186], ["O", 0.2827, 0.626, 0.363], ["O", 0.7707, 0.9098, 0.4707], ["O", 0.3357, 0.6399, 0.8355], ["Al", 0.4908, 0.6358, 0.8249], ["O", 0.9749, 0.6494, 0.2655], ["Al", 0.8391, 0.5598, 0.437], ["Al", 0.8839, 0.7165, 0.7834], ["O", 0.5771, 0.6387, 0.7609], ["Al", 0.992, 0.1936, 0.6665], ["O", 0.9147, 0.1627, 0.4179], ["O", 0.6421, 0.7629, 0.3814], ["O", 0.9932, 0.8068, 0.8369], ["O", 0.9642, 0.2201, 0.7439], ["Hf", 0.1519, 0.627, 0.5902], ["Al", 0.1328, 0.4315, 0.6962], ["O", 0.999, 0.6803, 0.4449], ["O", 0.8834, 0.3686, 0.4814], ["O", 0.4912, 0.1364, 0.2719], ["O", 0.3195, 0.094, 0.332], ["Al", 0.4135, 0.3313, 0.5351], ["Al", 0.0858, 0.2112, 0.4246], ["O", 0.9531, 0.8872, 0.2877], ["Al", 0.0173, 0.7175, 0.515], ["O", 0.3751, 0.461, 0.8184], ["O", 0.8172, 0.3691, 0.8026], ["O", 0.2864, 0.3275, 0.5741], ["Al", 0.4092, 0.145, 0.6566], ["O", 0.4561, 0.9728, 0.775], ["O", 0.2782, 0.8056, 0.4331], ["O", 0.2252, 0.227, 0.7744], ["Al", 0.8793, 0.9581, 0.7381], ["Al", 0.6206, 0.4961, 0.8465], ["O", 0.1733, 0.7778, 0.5377], ["Al", 0.3815, 0.357, 0.7727], ["Al", 0.2337, 0.1666, 0.3499], ["O", 0.2683, 0.514, 0.7409], ["O", 0.7788, 0.4582, 0.6048], ["Al", 0.1458, 0.4791, 0.3754], ["Al", 0.6185, 0.5364, 0.4852], ["O", 0.6456, 0.8541, 0.6062], ["H", 0.0264, 0.1897, 0.2601], ["H", 0.2609, 0.7508, 0.2428], ["H", 0.8278, 0.5109, 0.2674], ["H", 0.5784, 0.1732, 0.2617], ["H", 0.0279, 0.8961, 0.8309], ["H", 0.4927, 0.4581, 0.9193], ["H", 0.4073, 0.3858, 0.8744], ["H", 0.6785, 0.3759, 0.9121]]}, "structure_after_r2scan": {"lattice_angstrom": [[12.271, 0.0, 0.0], [-6.135, 10.627, 0.0], [0.0, 0.0, 25.407]], "sites_fractional": [["Mo", 0.1474, 0.7356, 0.0789], ["Te", 0.8156, 0.4033, 0.0102], ["Te", 0.8183, 0.4062, 0.1496], ["Mo", 0.3127, 0.0699, 0.0801], ["Te", 0.9819, 0.7385, 0.008], ["Te", 0.9819, 0.7402, 0.1491], ["Mo", 0.1493, 0.2359, 0.0792], ["Te", 0.8149, 0.9055, 0.0085], ["Te", 0.8159, 0.9047, 0.1504], ["Mo", 0.3152, 0.5724, 0.079], ["Te", 0.9823, 0.2365, 0.0085], ["Te", 0.9837, 0.2393, 0.1497], ["Mo", 0.4832, 0.9054, 0.0802], ["Te", 0.1496, 0.5716, 0.0071], ["Te", 0.1483, 0.57, 0.1499], ["Mo", 0.4847, 0.4073, 0.0795], ["Te", 0.1497, 0.0713, 0.0078], ["Te", 0.1474, 0.0707, 0.1515], ["Mo", 0.6489, 0.7377, 0.0793], ["Te", 0.3158, 0.4052, 0.0091], ["Te", 0.3159, 0.4048, 0.1495], ["Mo", 0.8147, 0.0715, 0.0799], ["Te", 0.4826, 0.7394, 0.0086], ["Te", 0.4821, 0.7372, 0.1505], ["Mo", 0.649, 0.2359, 0.0809], ["Te", 0.3156, 0.9043, 0.0093], ["Te", 0.3133, 0.9021, 0.1504], ["Mo", 0.8149, 0.5726, 0.0791], ["Te", 0.4832, 0.2364, 0.0106], ["Te", 0.4804, 0.2389, 0.1502], ["Mo", 0.9832, 0.907, 0.0787], ["Te", 0.6499, 0.573, 0.0081], ["Te", 0.6501, 0.573, 0.1509], ["Mo", 0.9852, 0.4055, 0.0786], ["Te", 0.6487, 0.0713, 0.0091], ["Te", 0.6494, 0.0704, 0.1519], ["O", 0.0926, 0.7516, 0.3464], ["Al", 0.3332, 0.819, 0.5173], ["O", 0.0819, 0.102, 0.3615], ["O", 0.359, 0.6954, 0.5024], ["O", 0.5405, 0.4028, 0.274], ["O", 0.3531, 0.5178, 0.2765], ["O", 0.4125, 0.393, 0.7052], ["Hf", 0.6711, 0.3351, 0.7508], ["Al", 0.8725, 0.3919, 0.3319], ["O", 0.838, 0.2409, 0.3331], ["O", 0.1365, 0.4599, 0.5503], ["O", 0.8267, 0.0958, 0.64], ["O", 0.571, 0.4537, 0.5493], ["O", 0.4614, 0.285, 0.6209], ["Al", 0.8792, 0.1824, 0.5819], ["Hf", 0.9237, 0.9857, 0.3244], ["O", 0.0017, 0.5841, 0.8632], ["Al", 0.5922, 0.8673, 0.3546], ["O", 0.7766, 0.4173, 0.2855], ["Al", 0.3127, 0.0928, 0.4468], ["Al", 0.6414, 0.7907, 0.4486], ["Al", 0.1029, 0.6412, 0.3025], ["O", 0.4655, 0.3663, 0.892], ["Al", 0.1542, 0.318, 0.554], ["Al", 0.3101, 0.2965, 0.6487], ["Al", 0.5957, 0.7717, 0.7386], ["O", 0.4577, 0.0692, 0.5994], ["O", 0.5653, 0.9758, 0.6695], ["O", 0.7271, 0.9117, 0.717], ["Al", 0.5661, 0.0625, 0.7272], ["O", 0.3854, 0.1628, 0.5114], ["Al", 0.7935, 0.1269, 0.379], ["Al", 0.8872, 0.0546, 0.4758], ["O", 0.4641, 0.9705, 0.5029], ["O", 0.9168, 0.8469, 0.3951], ["O", 0.0453, 0.4861, 0.3303], ["O", 0.5361, 0.843, 0.427], ["O", 0.0225, 0.5715, 0.6491], ["O", 0.5148, 0.7837, 0.3004], ["O", 0.9638, 0.807, 0.5106], ["O", 0.1153, 0.3319, 0.8297], ["O", 0.7704, 0.5501, 0.8082], ["O", 0.4759, 0.4525, 0.363], ["O", 0.1802, 0.9334, 0.7533], ["Al", 0.371, 0.6556, 0.3011], ["O", 0.7126, 0.5726, 0.4195], ["Al", 0.4974, 0.1158, 0.5333], ["Al", 0.469, 0.0861, 0.3486], ["O", 0.0293, 0.2018, 0.5899], ["O", 0.7121, 0.4306, 0.8877], ["O", 0.4875, 0.7068, 0.684], ["O", 0.341, 0.7902, 0.5949], ["Al", 0.0013, 0.9059, 0.4568], ["Hf", 0.1462, 0.0579, 0.728], ["O", 0.9489, 0.1021, 0.2675], ["O", 0.0358, 0.0623, 0.4693], ["O", 0.0007, 0.6645, 0.7608], ["O", 0.4289, 0.5822, 0.5768], ["Al", 0.2978, 0.8922, 0.7467], ["Hf", 0.6533, 0.4469, 0.3411], ["O", 0.0458, 0.4558, 0.7469], ["O", 0.4313, 0.0693, 0.4195], ["O", 0.2539, 0.6944, 0.2736], ["O", 0.3597, 0.5339, 0.449], ["Al", 0.4138, 0.4284, 0.2972], ["O", 0.6544, 0.2322, 0.5217], ["Al", 0.3654, 0.4056, 0.4165], ["O", 0.6598, 0.4587, 0.7019], ["Al", 0.241, 0.4731, 0.8096], ["O", 0.5279, 0.1864, 0.7092], ["O", 0.2794, 0.2087, 0.4162], ["Al", 0.8924, 0.4042, 0.6385], ["Al", 0.8256, 0.4164, 0.5385], ["Al", 0.0877, 0.7169, 0.8259], ["O", 0.5339, 0.3622, 0.7941], ["O", 0.3049, 0.7469, 0.7332], ["O", 0.9911, 0.0317, 0.6856], ["O", 0.8636, 0.3148, 0.58], ["O", 0.272, 0.1402, 0.6699], ["O", 0.7184, 0.1833, 0.7423], ["Al", 0.9547, 0.7354, 0.3033], ["O", 0.5975, 0.6088, 0.8635], ["O", 0.9983, 0.033, 0.7867], ["O", 0.8402, 0.4094, 0.7056], ["O", 0.6863, 0.1089, 0.4317], ["Al", 0.4229, 0.9252, 0.6325], ["O", 0.1657, 0.9403, 0.4381], ["Hf", 0.6283, 0.4464, 0.6206], ["O", 0.2215, 0.5529, 0.6507], ["O", 0.345, 0.9635, 0.6811], ["O", 0.1331, 0.517, 0.4358], ["O", 0.3132, 0.2621, 0.2947], ["Al", 0.3792, 0.7803, 0.8018], ["Al", 0.7595, 0.2037, 0.4859], ["O", 0.9834, 0.5601, 0.5461], ["Al", 0.8506, 0.481, 0.8466], ["Al", 0.77, 0.7152, 0.3813], ["O", 0.7654, 0.4945, 0.4965], ["O", 0.7953, 0.6408, 0.3268], ["Al", 0.3281, 0.6374, 0.7004], ["O", 0.1961, 0.3497, 0.3856], ["O", 0.4586, 0.3962, 0.47], ["O", 0.609, 0.5951, 0.6458], ["O", 0.8082, 0.4397, 0.3833], ["O", 0.2486, 0.8041, 0.8178], ["Al", 0.5428, 0.6852, 0.6189], ["Al", 0.4334, 0.6043, 0.5104], ["O", 0.823, 0.1201, 0.5198], ["O", 0.1686, 0.2933, 0.674], ["Al", 0.8882, 0.3027, 0.7498], ["Al", 0.1446, 0.791, 0.4127], ["Al", 0.4457, 0.2313, 0.2884], ["Al", 0.0676, 0.2007, 0.7922], ["Al", 0.0563, 0.412, 0.4866], ["O", 0.5923, 0.6551, 0.4891], ["Al", 0.5656, 0.5287, 0.7097], ["O", 0.8482, 0.7916, 0.7449], ["O", 0.5525, 0.2608, 0.3479], ["O", 0.9819, 0.3304, 0.6627], ["O", 0.1101, 0.297, 0.4857], ["Al", 0.6938, 0.9533, 0.6524], ["Al", 0.5149, 0.9815, 0.431], ["Al", 0.3024, 0.6499, 0.4346], ["O", 0.5304, 0.7861, 0.7971], ["O", 0.5298, 0.9838, 0.3581], ["O", 0.7585, 0.9828, 0.3492], ["Al", 0.9948, 0.5521, 0.7185], ["O", 0.2925, 0.6162, 0.3636], ["O", 0.7842, 0.9002, 0.4711], ["O", 0.3359, 0.6282, 0.8343], ["Al", 0.4915, 0.6245, 0.8241], ["O", 0.9856, 0.6372, 0.2635], ["Al", 0.8438, 0.5408, 0.4357], ["Al", 0.8822, 0.7012, 0.7833], ["O", 0.5776, 0.6266, 0.7597], ["Al", 0.9947, 0.1805, 0.6655], ["O", 0.9266, 0.1578, 0.419], ["O", 0.6523, 0.7518, 0.382], ["O", 0.992, 0.7931, 0.8361], ["O", 0.9661, 0.2085, 0.7432], ["Hf", 0.1555, 0.6161, 0.5895], ["Al", 0.1336, 0.4171, 0.6956], ["O", 0.0019, 0.6644, 0.4442], ["O", 0.8909, 0.3597, 0.481], ["O", 0.4913, 0.1173, 0.2696], ["O", 0.3239, 0.081, 0.3304], ["Al", 0.4186, 0.3184, 0.5344], ["Al", 0.097, 0.1998, 0.4233], ["O", 0.9574, 0.8721, 0.285], ["Al", 0.019, 0.7043, 0.5143], ["O", 0.3756, 0.4495, 0.8176], ["O", 0.8176, 0.3578, 0.8035], ["O", 0.2914, 0.3133, 0.5741], ["Al", 0.4119, 0.131, 0.6561], ["O", 0.4564, 0.9595, 0.7738], ["O", 0.2779, 0.7866, 0.4363], ["O", 0.2268, 0.2129, 0.7743], ["Al", 0.8802, 0.9435, 0.7368], ["Al", 0.6173, 0.4819, 0.8488], ["O", 0.1756, 0.7643, 0.5357], ["Al", 0.3822, 0.3436, 0.7732], ["Al", 0.2393, 0.1556, 0.347], ["O", 0.2683, 0.5009, 0.7402], ["O", 0.7793, 0.4422, 0.6051], ["Al", 0.155, 0.467, 0.3725], ["Al", 0.6242, 0.5225, 0.4843], ["O", 0.6474, 0.8398, 0.6056], ["H", 0.9348, 0.173, 0.2701], ["H", 0.2841, 0.7621, 0.2481], ["H", 0.8298, 0.4899, 0.2631], ["H", 0.5745, 0.1459, 0.2559], ["H", 0.0235, 0.8823, 0.8322], ["H", 0.4686, 0.3939, 0.9281], ["H", 0.4058, 0.3868, 0.8744], ["H", 0.6839, 0.3753, 0.9177]]}, "definitions": "The barrier for holes is the channel's valence edge less the insulator's, and that for electrons is the insulator's conduction edge less the channel's. By our own rule, the glass's valence edge passes over one filled level for every 20 anions, which in oxides usually puts it 0.2 to 0.7 eV under the highest, and with nitrogen can put it further. Its conduction edge passes over up to as many empty levels that are spread over fewer than ten atoms.", "run_times": ["r²SCAN and HSE06 on the channel in our DFT code, 2 runs (3 to 12 atoms): 17 to 235 s each on 16 vCPUs (AMD EPYC, Intel Xeon).", "melt, quench and vibrations of the glass with PET-MAD, 6 runs (120 atoms): 1,011 to 3,952 s each on 4 vCPUs (AMD EPYC, Intel Xeon).", "r²SCAN relaxation of the glass in our DFT code, 6 runs (120 atoms): 106 to 282 s each on 16 vCPUs (AMD EPYC, Intel Xeon).", "levels of the glass in our DFT code, once with HSE06 and twice with dielectric-dependent PBE0, 6 runs (120 atoms): 231 to 403 s each on 16 vCPUs (AMD EPYC, Intel Xeon).", "melt and quench of the film with PET-MAD, 16 runs (175 atoms): 2,437 to 3,177 s each on 4 vCPUs (AMD EPYC).", "relaxation of the sheet on the film with PET-MAD and D3, 16 runs (211 atoms): 517 to 1,259 s each on 4 vCPUs (AMD EPYC).", "r²SCAN+rVV10 relaxation of the stack in our DFT code, 16 runs (211 atoms): 103 to 193 s each on 16 vCPUs (AMD EPYC, Intel Xeon)."]}